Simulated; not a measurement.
{"material": "amorphous Zr₆₁Ta₃₉ oxide", "family": "amorphous high-κ oxides", "design": {"base": "Zr", "second": "Ta", "second_percent": 39, "third": null, "third_percent": 0, "fourth": null, "fourth_percent": 0, "nitrogen": 0}, "nominal_atomic_percent": {"O": 68.7, "Ta": 12.21, "Zr": 19.09}, "method": "One cell of this glass, which learned potentials quenched from the melt and DFT then relaxed. One cell's values scatter about the glass's. Springs kept the hot anions from pairing. So fast a quench leaves more disorder than a real glass has, and the composition may really crystallise or unmix. VASP then calculated the cells in r²SCAN+rVV10 at one k-point, without spin. A cell counts as relaxed if no force is over 0.15 eV/Å. A learned potential proposes how the ions follow a strain or a field, and directions in which it slides are pinned. That can leave one cell's modulus a fifth too high. The moduli are Voigt's averages, an upper bound. Neighbours are counted within 1.32 times the cation's usual distance to its three nearest anions, and their means are over the cations. The mean bond length averages each kind of bond's median. The formation energy is from the elements' crystals and molecules, whose runs had their own cutoff and k-meshes, with no correction. The electrons' responses are plain r²SCAN's. The spectrum is of independent electrons on a finer mesh, with the empty bands raised by HSE06's shift. Tauc's line is fitted where α is 30,000 to 200,000 per cm, and no gap is given where it ends well below the cells' lowest transitions. The index is at 633 nm, from ε∞ in a finite field, with that spectrum's dispersion.", "check_against_measurements": {"summary": "Against measurements on dense films and bulk glasses of oxides and oxynitrides, this method's mean error, and its root-mean-square error in a change, were: density 1% low and 5% (45 cases); Young's modulus 18% low and 21% (29 cases); index 1% high and 3% (34 cases); dielectric constant κ 3% low and 37% (76 cases); Tauc gap 13% low and 23% (31 cases, and 1 with no value). Over amorphous materials of all sorts, they were 1% high and 2% for 50 bond lengths, and 1% high and 13% for 53 coordination numbers. No formation energy or thermal conductivity was compared.", "properties": {"density": {"bar": "met", "least_change_taken_as_resolved": "12%"}, "Young's modulus": {"bar": "missed, with an error in a change of 21% (23% among films), against a bar of 11% and 64% for predicting no change", "least_change_taken_as_resolved": "26%"}, "refractive index": {"bar": "missed, with an error in a change of 4.1% among films, against a bar of 3.5% and 19% for predicting no change", "least_change_taken_as_resolved": "7%"}, "dielectric constant κ": {"bar": "missed, with an error in a change of 37% (45% among films), against a bar of 15% and 90% for predicting no change", "least_change_taken_as_resolved": "57%"}, "Tauc gap": {"bar": "missed, with an error in a change of 23%, against a bar of 9% and 39% for predicting no change", "least_change_taken_as_resolved": "26%"}, "mean bond length": {"bar": "missed, with an error in a change of 2.7% among films, against a bar of 2% and 22% for predicting no change", "least_change_taken_as_resolved": "4%"}, "mean coordination number": {"bar": "missed, with an error in a change of 13% (15% among films), against a bar of 10% and 69% for predicting no change", "least_change_taken_as_resolved": "17%"}}}, "known_limit": "In the comparison with measurements, five of nine films with much La or Zr had a calculated κ of 1.6 to 1.8 times the measured one, though two of LaLuO₃ had a third too little. So a rise in κ that comes from adding either may not be real.", "atoms_in_the_cell": {"O": 68, "Ta": 12, "Zr": 19}, "density_g_per_cm3": 6.541, "youngs_modulus_gpa": 124.481, "mean_coordination": 6.29, "mean_bond_length_angstrom": 2.092, "formation_energy_ev_per_atom": -3.401, "static_dielectric_constant": 20.672, "refractive_index": 2.162, "tauc_gap_ev": 4.862, "bulk_modulus_gpa": 93.297, "shear_modulus_gpa": 48.716, "electronic_dielectric_constant": 4.5, "hse06_gap_between_levels_at_gamma_ev": 4.688, "failures": [], "structure_from_the_learned_potential": {"cubic_cell_side_angstrom": 10.864, "positions_angstrom": {"O": [[5.327, 10.055, 4.716], [9.616, 3.635, 0.829], [10.498, 4.691, 8.027], [0.772, 1.399, 3.762], [2.761, 7.72, 4.884], [0.337, 1.816, 7.217], [1.281, 3.49, 2.599], [5.41, 0.567, 0.676], [9.918, 6.114, 10.144], [5.986, 2.424, 9.562], [4.586, 4.813, 9.929], [9.061, 8.879, 1.453], [2.376, 2.856, 5.645], [9.91, 2.714, 9.422], [8.138, 8.845, 4.292], [1.639, 6.05, 9.466], [3.593, 4.608, 3.781], [6.721, 2.995, 1.057], [9.02, 1.032, 0.682], [6.765, 4.353, 3.471], [5.926, 3.63, 5.551], [2.24, 0.397, 8.469], [1.628, 10.587, 5.849], [2.16, 5.833, 6.78], [4.067, 7.03, 8.45], [6.966, 8.824, 6.872], [6.456, 5.051, 7.986], [9.869, 10.504, 5.97], [0.878, 2.323, 0.288], [3.32, 4.305, 1.14], [7.757, 10.092, 10.022], [3.085, 7.014, 1.756], [3.936, 9.461, 6.817], [0.597, 7.756, 2.17], [5.154, 6.275, 5.995], [3.475, 0.69, 4.051], [10.848, 0.251, 9.443], [1.099, 5.718, 3.942], [4.377, 2.216, 2.399], [8.062, 6.583, 6.264], [0.688, 5.502, 1.01], [1.539, 8.654, 8.113], [4.88, 8.426, 10.711], [3.327, 1.687, 10.468], [5.236, 10.218, 8.835], [2.639, 9.78, 10.596], [10.847, 8.398, 10.505], [4.54, 1.368, 7.186], [1.652, 9.75, 3.43], [6.878, 1.276, 6.126], [6.447, 9.361, 1.806], [10.566, 6.889, 6.675], [9.806, 8.925, 8.035], [9.663, 0.071, 3.129], [1.966, 3.631, 8.896], [7.759, 4.603, 10.329], [0.003, 8.443, 4.859], [6.805, 7.294, 9.089], [8.87, 6.245, 2.046], [6.224, 6.144, 0.94], [8.884, 2.912, 3.038], [7.976, 2.598, 8.111], [5.562, 6.749, 3.503], [7.067, 0.696, 3.319], [4.054, 3.863, 7.556], [3.929, 9.396, 2.475], [0.731, 10.748, 1.08], [8.96, 3.172, 5.744]], "Ta": [[5.971, 9.969, 10.536], [1.728, 0.731, 10.397], [10.188, 7.054, 1.018], [6.287, 5.67, 9.924], [6.524, 6.876, 7.171], [8.071, 9.874, 2.838], [5.261, 5.152, 4.452], [0.239, 10.534, 4.435], [1.221, 6.832, 5.366], [9.796, 3.066, 7.465], [2.153, 5.225, 2.199], [3.092, 5.333, 8.375]], "Zr": [[9.154, 8.381, 6.133], [0.081, 7.161, 8.673], [2.64, 2.503, 3.778], [7.52, 2.567, 4.549], [8.007, 2.512, 10.259], [2.028, 9.007, 1.601], [2.666, 2.246, 7.457], [5.08, 0.317, 2.786], [10.456, 2.023, 1.983], [0.267, 4.209, 10.109], [5.057, 7.621, 1.817], [5.961, 2.842, 7.5], [4.722, 2.863, 0.412], [5.774, 10.511, 6.641], [9.659, 10.118, 10.712], [7.971, 4.455, 1.798], [0.426, 10.44, 7.575], [3.462, 8.956, 8.755], [3.3, 9.648, 4.866]]}}, "structure_relaxed_by_dft": {"cubic_cell_side_angstrom": 10.822, "positions_angstrom": {"O": [[5.32, 10.011, 4.681], [9.576, 3.585, 0.801], [10.467, 4.734, 8.033], [0.778, 1.386, 3.763], [2.709, 7.653, 4.842], [0.349, 1.811, 7.179], [1.253, 3.465, 2.598], [5.339, 0.571, 0.67], [9.869, 6.134, 10.125], [5.979, 2.396, 9.521], [4.565, 4.787, 9.901], [9.024, 8.839, 1.39], [2.379, 2.863, 5.626], [9.906, 2.688, 9.365], [8.107, 8.832, 4.266], [1.669, 6.02, 9.515], [3.569, 4.611, 3.741], [6.712, 2.973, 1.051], [9.012, 0.973, 0.648], [6.765, 4.345, 3.463], [5.89, 3.624, 5.526], [2.253, 0.356, 8.415], [1.634, 10.529, 5.83], [2.077, 5.869, 6.839], [4.125, 6.993, 8.398], [6.945, 8.814, 6.875], [6.396, 5.047, 7.953], [9.816, 10.456, 5.973], [0.904, 2.318, 0.286], [3.263, 4.265, 1.127], [7.701, 10.116, 9.923], [3.068, 6.974, 1.732], [3.937, 9.388, 6.772], [0.595, 7.682, 2.237], [5.065, 6.245, 5.971], [3.452, 0.668, 4.035], [0.014, 0.279, 9.408], [1.055, 5.634, 3.972], [4.374, 2.226, 2.404], [7.93, 6.568, 6.185], [0.643, 5.467, 1.038], [1.536, 8.599, 8.047], [4.879, 8.358, 10.645], [3.333, 1.723, 10.332], [5.187, 10.195, 8.792], [2.666, 9.752, 10.549], [0.114, 8.375, 10.527], [4.535, 1.366, 7.143], [1.631, 9.696, 3.409], [6.878, 1.288, 6.101], [6.426, 9.322, 1.764], [10.435, 6.875, 6.661], [9.758, 8.903, 8.107], [9.651, 0.05, 3.096], [1.944, 3.619, 8.85], [7.754, 4.586, 10.268], [10.793, 8.408, 4.857], [6.833, 7.269, 9.069], [8.816, 6.231, 2.075], [6.198, 6.075, 0.965], [8.874, 2.878, 3.02], [7.967, 2.648, 8.064], [5.564, 6.751, 3.5], [7.05, 0.702, 3.281], [4.027, 3.846, 7.532], [3.9, 9.352, 2.445], [0.764, 10.728, 1.086], [8.954, 3.23, 5.714]], "Ta": [[5.934, 9.939, 10.491], [1.748, 0.725, 10.348], [10.137, 7.037, 1.047], [6.276, 5.654, 9.899], [6.423, 6.873, 7.158], [8.04, 9.855, 2.801], [5.241, 5.14, 4.427], [0.239, 10.483, 4.429], [1.156, 6.8, 5.356], [9.791, 3.098, 7.431], [2.127, 5.21, 2.212], [3.091, 5.306, 8.38]], "Zr": [[9.053, 8.355, 6.141], [0.12, 7.095, 8.636], [2.63, 2.493, 3.762], [7.513, 2.579, 4.531], [8.001, 2.477, 10.211], [1.978, 8.952, 1.574], [2.656, 2.226, 7.432], [5.055, 0.318, 2.779], [10.446, 1.985, 1.976], [0.277, 4.189, 10.105], [5.033, 7.582, 1.806], [5.944, 2.856, 7.479], [4.707, 2.853, 0.409], [5.75, 10.497, 6.609], [9.613, 10.023, 10.569], [7.956, 4.431, 1.786], [0.426, 10.39, 7.547], [3.453, 8.919, 8.711], [3.29, 9.572, 4.826]]}}, "run_times": ["melt and quench on the learned potential PET-MAD-S 1.6 (with VASP's single points, to correct its pressure), 6 runs (99 atoms): 3,166 to 7,457 s each on 4 vCPUs (AMD EPYC, Intel Xeon).", "r²SCAN+rVV10 relaxation in VASP, 6 runs (99 atoms): 291 to 1,037 s each on 16 vCPUs (AMD EPYC, Intel Xeon).", "r²SCAN response to a field in VASP, 4 runs (99 atoms): 1,394 to 2,929 s each on 16 vCPUs (AMD EPYC, Intel Xeon).", "r²SCAN+rVV10 force constants in VASP, 4 runs (99 atoms): 542 to 751 s each on 16 vCPUs (AMD EPYC, Intel Xeon).", "r²SCAN+rVV10 elastic constants in VASP, 6 runs (99 atoms): 784 to 1,230 s each on 16 vCPUs (AMD EPYC, Intel Xeon).", "HSE06 levels in VASP, 4 runs (99 atoms): 183 to 416 s each on 16 vCPUs (AMD EPYC, Intel Xeon).", "r²SCAN optical spectrum in VASP, 4 runs (99 atoms): 504 to 885 s each on 16 vCPUs (AMD EPYC, Intel Xeon)."]}